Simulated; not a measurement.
{"formula": "Mn(SO4)2", "space_group": "R3", "property": "relaxed structure and formation energy", "method": {"name": "r²SCAN+U (U = 1.7 eV on Mn)", "program": "dft", "known_error": "On oxides and halides with a U in our tests, it missed measured formation enthalpies by 0.03 eV per atom and volumes by 1% on average. Its competing phases and elements may have used any of our builds. Put on one zero, their energies agreed within 0.13 meV per atom in nine of ten, but about one magnetic run in fifty ended in another state."}, "notes": ["A learned potential took the relaxation's first steps, and DFT finished it. No distortion of lower symmetry was looked for, except any that an order of spins or orbitals brings, so the crystal may be unstable against one.", "The hull is built from a list of measured and predicted phases of these elements, in the same method. Most of those were relaxed by a learned potential and then loosely by DFT, which in a few left the potential's cell as it was.", "The energies of the metals with a U, and of O₂, F₂ and Cl₂, each have a shift that is fitted to measured formation enthalpies.", "A label such as Mn1 counts that element's sites, in the structure's order.", "The formation energy is relative to Mn's fitted energy, orthorhombic S₈ and O₂'s fitted energy.", "In our tests on oxides, the gap in r²SCAN with a U missed measured ones by 0.5 eV on average, and was about as often too wide as too narrow.", "r²SCAN+U can choose the wrong magnetic order, or give one to a crystal that really has none."], "structure": {"cell": {"a": 7.951, "c": 21.943}, "sites": [["Mn", "3a", 0, 0, 0], ["Mn", "3a", 0, 0, 0.1986], ["Mn", "3a", 0, 0, 0.508], ["S", "9b", 0, 0.7117, 0.6054], ["S", "9b", 0.0046, 0.3013, 0.1057], ["O", "9b", 0.0179, 0.2152, 0.0461], ["O", "9b", 0.0412, 0.838, 0.9415], ["O", "9b", 0.0841, 0.8607, 0.2501], ["O", "9b", 0.0942, 0.8651, 0.5556], ["O", "9b", 0.14, 0.6862, 0.3282], ["O", "9b", 0.1675, 0.4419, 0.4359], ["O", "9b", 0.1962, 0.4417, 0.8183], ["O", "9b", 0.2126, 0.4363, 0.1235]], "relaxed_in": "r²SCAN+U (U = 1.7 eV on Mn)", "before_relaxation": {"source": "a calculated one from the Materials Project", "space_group": "R3", "cell": {"a": 8.21, "c": 22.318}, "sites": [["Mn", "3a", 0, 0, 0], ["Mn", "3a", 0, 0, 0.2004], ["Mn", "3a", 0, 0, 0.5059], ["S", "9b", 0.0004, 0.7111, 0.6043], ["S", "9b", 0.0022, 0.2978, 0.1054], ["O", "9b", 0.0113, 0.213, 0.0466], ["O", "9b", 0.036, 0.832, 0.9402], ["O", "9b", 0.0803, 0.8582, 0.2537], ["O", "9b", 0.0849, 0.8533, 0.5532], ["O", "9b", 0.1389, 0.6804, 0.3261], ["O", "9b", 0.162, 0.4489, 0.4357], ["O", "9b", 0.19, 0.4412, 0.8191], ["O", "9b", 0.2049, 0.4359, 0.1197]]}}, "values": {"formation_energy_eV_per_atom": -1.466, "energy_above_hull_meV_per_atom": 46, "band_gap_eV": 0.9, "gap_is_direct": false, "least_direct_gap_eV": 0.93, "density_g_per_cm3": 3.07, "volume_Å3_per_atom": 12.13, "magnetic_order": "ferromagnetic", "kind_of_order_is_decided_in_this_method": true, "net_moment_μB_per_formula_unit": 3.0, "dimensions_of_bonding": 3, "is_polar": true, "nearest_neighbours_Å": {"S–O": 1.41, "Mn–O": 1.87}, "neighbours": {"Mn1 and Mn3": "6 O at 1.90 to 1.96 Å [MnO₆ octahedron, angles 82 to 100°]", "Mn2": "6 O (3 at 1.87 and 3 at 1.92 Å) [MnO₆ octahedron]", "S1 and S2": "4 O at 1.41 to 1.53 Å", "O1, O2, O3, O4, O7 and O8": "1 S at 1.49 to 1.53 Å and 1 Mn at 1.87 to 1.96 Å (S–O–Mn 130 to 150°)", "O5 and O6": "1 S at 1.41 Å"}, "lowest_mixture_of_other_formulas": [{"formula": "Mn2(SO4)3", "space_group": "P2_1/c", "share_of_atoms": 0.773, "formation_energy_eV_per_atom": -1.668, "structure_is_from": "the Materials Project"}, {"formula": "SO3", "space_group": "P2_1/c", "share_of_atoms": 0.182, "formation_energy_eV_per_atom": -1.228, "structure_is_from": "the Materials Project"}, {"formula": "O2", "share_of_atoms": 0.045}], "energy_above_that_mixture_meV_per_atom": 46}, "notes_on_the_results": {"notes": ["Through its 6 O, each Mn shares corners with 6 S. Through its 4 O, each S shares corners with 3 Mn.", "No other structure of this formula was found to lie lower.", "Occupations of the d shells' natural orbitals, out of 1 for each spin, with U = 1.7 eV on Mn: Mn1, majority 0.99 × 3, 0.56 × 2 and minority 0.24 × 2, 0.10 × 2, 0.09; Mn2, majority 0.99 × 3, 0.51 × 2 and minority 0.28 × 2, 0.13, 0.11 × 2; Mn3, majority 0.99 × 3, 0.51 × 2 and minority 0.28 × 2, 0.12, 0.10 × 2.", "The band gap is indirect, from a point near k = (0.11, 0.47, 0.28) to Γ. Both edges of the gap belong to the majority spin. The least direct gap within one spin lies at a point near k = (0.03, 0.41, 0.6). Here k is in the reciprocal axes of the conventional cell."]}, "run_times": {"relaxation_and_ground_state": ["The learned potential PET-OMat, first guess at the structure, which DFT may not use (33 atoms): 11 s on 4 vCPUs (AMD EPYC).", "r²SCAN+U single point, 27 runs (spin-polarised): from 11 s (33 atoms, 25 k-points) to 1.7 min (132 atoms, 16 k-points, light settings) on 16 vCPUs, summing to 15 min.", "r²SCAN+U search for the lowest filling of the orbitals (33 atoms, 2×2×2 k-mesh, spin-polarised, light settings): 52 s on 4 vCPUs (AMD EPYC).", "r²SCAN+U relaxation, 3 runs (spin-polarised): from 23 s (66 atoms, 16 k-points, 5 steps) to 46 s (33 atoms, 4×4×4 k-mesh, 8 steps) on 16 vCPUs (AMD EPYC), summing to 1.7 min.", "r²SCAN+U single point (33 atoms, 4×4×4 k-mesh, light settings): 21 s on 16 vCPUs (AMD EPYC).", "r²SCAN+U single point with band energies, 3 runs (33 atoms, 100 k-points, spin-polarised): from 40 s (bands at 26 k-points) to 82 s (bands at 73 k-points) on 16 vCPUs (AMD EPYC), summing to 3.0 min.", "Together these used 5.3 vCPU-hours."]}}